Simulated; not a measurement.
{"formula": "Sr2RhTeO6", "space_group": "C2/m", "property": "refractive index and optical absorption", "method": {"name": "r²SCAN by independent particles, moved to HSE06's gap, without excitons, local fields, phonons or spin–orbit coupling", "program": "dft", "known_error": "We have no test on magnets, and in our tests on 54 other crystals with direct gaps over 1.2 eV, it missed the refractive index measured below the gap by 3% on average."}, "notes": ["Spin–orbit coupling, which is left out, may change the gap and this spectrum.", "The onsets share the error of HSE06's gap. In our one test on a magnet of a 4d or 5d metal HSE06's gap was about 2 eV wider than the measured one, and in 44 magnetic insulators of 3d metals it missed by 0.7 eV on average.", "The remaining notes are on the crystal's structure and ground state.", "The magnetic orders were compared without spin–orbit coupling, which is strong on Rh, and can change which is lowest.", "r²SCAN can choose the wrong magnetic order, or give one to a crystal that really has none."], "caution": "Some of these results are doubtful; see the notes after them.", "structure": {"cell": {"a": 10.849, "b": 5.404, "c": 4.955, "beta": 108.2}, "sites": [["Sr", "4i", 0.2284, 0, 0.7164], ["Rh", "2a", 0, 0, 0], ["Te", "2d", 0, 0.5, 0.5], ["O", "4i", 0.3293, 0, 0.2347], ["O", "8j", 0.0722, 0.25, 0.3024]], "relaxed_in": "r²SCAN", "starting_structure": "a calculated one from the Alexandria database"}, "values": {"refractive_index_at_long_wavelengths": 2.09, "electronic_permittivity": 4.37, "refractive_index_at_589_nm": 2.18, "refractive_index_at_589_nm_by_polarisation": {"at 7° from a": 2.07, "nearly perpendicular to the ab plane": 2.2, "along b": 2.26}, "birefringence_at_long_wavelengths": 0.13, "birefringence_at_589_nm": 0.191, "abbe_number": null, "onset_of_direct_absorption_at_1_per_μm_eV": 2.78, "onset_above_band_gap_eV": 0.5, "onset_of_direct_absorption_at_10_per_μm_eV": 3.25, "direct_absorption_at_589_nm_per_μm": 0, "efficiency_of_an_ideal_solar_cell_0.5_μm_thick_by_direct_absorption_percent": 7.9}, "ground_state": {"method": "r²SCAN", "program": "dft", "energy_above_hull_meV_per_atom": 87, "magnetic_order": "antiferromagnetic"}, "notes_on_the_results": {"notes": ["Every transition is moved up by 1.63 eV, which makes the least direct gap 2.37 eV, as in HSE06. The band gap in HSE06 is 2.28 eV, and without phonons nothing is absorbed between the two.", "The transition across r²SCAN's least direct gap is forbidden or nearly so: its Kane energy 2|p|²/m is under 0.01 eV. No transition at that point up to 3.0 eV higher has a mean Kane energy of 1 eV.", "Direct absorption that is under 1 per μm, but can still matter in a thick piece, begins at the least direct gap of 2.37 eV.", "Some polarisation reaches 1 per μm at 2.59 eV, and each has done so by 3.13 eV. But they don't all reach it at once until 3.42 eV.", "Up to 9 eV, the mean ε₂, smoothed by 0.1 eV, has peaks of 1.9 at 3.3 eV, 2.5 at 4.6 eV and 4.9 at 7.1 eV.", "The mean index rises by 0.0834 from 656 to 486 nm, for an Abbe number of 14.1, which doesn't count, since the crystal absorbs at or near those wavelengths.", "Sunlight (AM1.5G) offers 9.3 mA/cm² above the band gap of 2.28 eV, of which a film 500 nm thick on a mirror, with no reflection at its front, absorbs 4.4 by direct transitions. With only the radiative loss of a perfect absorber with that gap, a film's efficiency would be 7.9%. That is as uncertain as the absorption near the edge.", "The shift exceeds the gap that it corrects, so the strength of the absorption near the edge is uncertain. Where that absorption is strong, the index is uncertain too, even at long wavelengths. In a magnet one shift for all transitions is crude, and those within an ion's own shell, which colour many such crystals, are missing. If p, d or f levels of Te form a band edge, spin–orbit coupling mixes them, which can brighten a weak or forbidden transition, though not one that parity forbids, and can shrink the spread between polarisations.", "The remaining notes are on the crystal's structure and ground state.", "Without a U, the gap in r²SCAN of a compound with moments on an open d shell can be several times too narrow."]}, "run_times": {"this_property": ["HSE06 single point with band energies (20 atoms, 36 k-points, bands at 6 k-points, spin-polarised): 60 s on 16 vCPUs (AMD EPYC).", "r²SCAN single point with independent-particle optics (20 atoms, 168 k-points, 179 bands, k·p interpolation between the k-points, spin-polarised): 1.9 min on 16 vCPUs (AMD EPYC).", "r²SCAN single point with independent-particle optics (20 atoms, 168 k-points, 1 k-point for the optics, 56 empty bands, spin-polarised): 92 s on 16 vCPUs (AMD EPYC).", "Together these used 71 vCPU-minutes."]}}